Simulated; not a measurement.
{"step": "SiF2CH3* → CH3* + SiF2*", "face": "NiSi(010)", "about": "Part of a network of reactions for the thermal atomic layer deposition of NiSi on itself. The slab was cut from the crystal at rev-vdW-DF2's lattice (a = 5.156, b = 3.364, c = 5.600 Å), and is 6.7 Å thick, with its lowest 40% of atoms held and Ni and Si outermost. In rev-vdW-DF2 its surface energy is 16% above that of the lowest face that was tried, (111), at chemical potentials midway between those of the film's equilibria with its two neighbouring solids. In rev-vdW-DF2's tests of this slab with Cl, CO and an adatom, a finer k-mesh than the energies' moved an energy of adsorption by up to 0.01 eV (0.9%), a wider cell (where the site was the same) by 0.05 eV (3.9%), and more held layers by 0.03 eV (2.3%), where the percentages are of those energies' mean size. Large adsorbates in the wide cell also shift the top atoms sideways, by up to 0.5 Å, which those tests don't cover. ", "method": "Plane-wave PAW DFT in our DFT code. rev-vdW-DF2 made the structures and vibrations, from starts that learned potentials proposed, and r²SCAN+rVV10, optB88-vdW and RPBE are single points on those structures. optB88-vdW is close kin to rev-vdW-DF2, so their agreement shows little, and RPBE has no dispersion, so it binds large fragments too weakly. A star marks what is adsorbed. Each fragment is alone in its cell on a clean face, where a film that grows is crowded and rough. Energies are electronic, with no zero-point energy unless they say so. The slab is Ni40Si40, with its lowest 32 atoms held, in a cell of 1.16 nm² by 25 Å, with a dipole correction. Its k-mesh is 2×2 shifted for structures and 3×3 shifted for energies, which are extrapolated from a Gaussian smearing of 0.2 eV. Each energy had a search for lower electronic states. rev-vdW-DF2's also tested for a magnet, and the other methods have spin only where it found one. Wavenumbers are with the slab held still, so by the reduced mass the stretch of a bond to one of its atoms is too low, by up to about half where that atom is much the lighter. Reactants and products are each at their lowest found, and apart, from runs that aren't among those timed here. Atoms count as bonded within 1.22 times the sum of their covalent radii plus 0.1 Å, and hollows of different stacking aren't told apart.", "search": "The learned potential PET-MAD began 18 scans and 40 guesses with the bonds half made, and refined the lowest, which it also tried at 24 other places. Another learned potential climbed from 32 copies of the lowest tops. DFT tried 4 of the lowest paths, and a lower one may exist. Moves between sites and conformers are taken to be faster than the step. One calculator jumped between all these structures, which is the likely cause of any warning on its trajectory's energy.", "known_errors": ["Against 15 barriers of small molecules on Ru, Rh, Ir and NiAl, derived from measurements (three are those of functionals that match molecular beams, one of them RPBE), the mean absolute error was 0.41 eV (46% of the mean size) in rev-vdW-DF2, 0.50 (55%) in r²SCAN+rVV10, 0.35 (39%) in optB88-vdW and 0.16 (18%) in RPBE. On average rev-vdW-DF2 put the 7 from the gas 0.56 eV (77%) too low, the 5 splittings on the surface 0.29 eV (31%) too low and the 3 recombinations 0.28 eV (22%) too high. In rev-vdW-DF2, 29 differences between them of over 0.2 eV (0.87 on average) were 58% off, and 86% had the right sign. So rev-vdW-DF2 missed our pass mark (0.2 eV and 25%, with differences under 50% off and 85% right in sign). RPBE met it. Trends between faces are barely tested. No measured case had a halogen, a precursor or a large ligand, or was on Mo or a silicide.", "A random 162 steps were searched again on PET-MAD alone, about three times as hard and from another seed. In rev-vdW-DF2 its top was over 0.1 eV lower (about 14% of a typical barrier) in 24, and that much higher in 11. Only 10 of the lower ones were converged saddles that lead to the products, and those were at most 0.5 eV lower.", "As a test of the program alone, VASP made r²SCAN+rVV10 single points on the same structures for 1099 steps of smaller fragments without spin. Its barriers differed from our DFT code's by a mean 0.004 eV (0.6% of their mean size), and by at most 0.03."], "outcome": "The top is a saddle that was converged on DFT's forces, with a negative curvature along its mode. DFT relaxations from its two sides gave the structures before and after it. Those could stop at 0.05 eV/Å, so either may be a shelf and no true minimum.", "top_above_the_reactants_eV": {"rev-vdW-DF2": 0.87, "r²SCAN+rVV10": 0.87, "optB88-vdW": 0.97, "RPBE": 1.08, "range": "0.21 eV, 22% of their mean size (0.10 eV without RPBE)"}, "reaction_energy_eV": {"rev-vdW-DF2": -0.37, "r²SCAN+rVV10": -0.52, "optB88-vdW": -0.31, "RPBE": -0.24, "range": "0.28 eV, 78% of their mean size (0.21 eV without RPBE)", "signs": "agree"}, "rates": {"about": "By transition-state theory, at kT/h over the highest in free energy of the top and the two sides, with no tunnelling, diffusion or count of equivalent paths. Where two fragments meet, a constant is per site, and is to be multiplied by both coverages. The adsorbate's atoms vibrate harmonically on a rigid slab, with imaginary modes and those under 50 cm⁻¹ raised to that, which understates the entropy of what is loosely bound.", "°C": [200, 300, 400], "forward": {"rev-vdW-DF2_zero_point_change_to_the_top_eV": -0.04, "rev-vdW-DF2_prefactor_over_the_top_at_300_°C_per_s": "1.0e+12", "log10_rate_constant_per_s": {"rev-vdW-DF2": [3.2, 4.7, 5.8], "r²SCAN+rVV10": [3.1, 4.7, 5.8], "optB88-vdW": [2.0, 3.8, 5.0], "RPBE": [0.9, 2.8, 4.2], "range": [2.3, 1.9, 1.6], "range_without_RPBE": [1.2, 0.9, 0.8]}}, "backward": {"rev-vdW-DF2_zero_point_change_to_the_top_eV": -0.03, "rev-vdW-DF2_prefactor_over_the_top_at_300_°C_per_s": "4.1e+12", "log10_rate_constant_per_s": {"rev-vdW-DF2": [-0.3, 2.0, 3.6], "r²SCAN+rVV10": [-1.9, 0.7, 2.5], "optB88-vdW": [-0.8, 1.6, 3.2], "RPBE": [-1.2, 1.3, 3.0], "range": [1.6, 1.3, 1.1], "range_without_RPBE": [1.6, 1.3, 1.1]}}}, "in_rev-vdW-DF2": {"apart": {"SiF2CH3*": "Si to 1 Si", "CH3*": "C to 1 Si", "SiF2*": "Si to 2 Si"}, "along_the_path": {"before": {"eV_against_the_top_on_the_structures_mesh": -0.56, "parting_C1–Si5_Å": 1.86, "bonded": "Si to 1 Ni"}, "top": {"eV_against_the_top_on_the_structures_mesh": 0.0, "parting_C1–Si5_Å": 2.06, "bonded": "C to 1 Si; Si to 1 Ni and 1 Si"}, "after": {"eV_against_the_top_on_the_structures_mesh": -0.96, "parting_C1–Si5_Å": 3.74, "bonded": "C to 1 Si; Si to 2 Ni"}}, "at_the_top": {"bonds_to_the_slab_Å": {"C1–Si(s)": [2.3], "Si5–Ni(s)": [2.21], "Si5–Si(s)": [2.52]}, "own_bonds_Å": {"C1–H2": 1.1, "C1–H3": 1.11, "C1–H4": 1.1, "C1–Si5": 2.06, "Si5–F6": 1.61, "Si5–F7": 1.62}, "bader_charge_e": -0.17, "bader_charges_e": {"C1": -0.79, "H2": 0.05, "H3": 0.09, "H4": 0.04, "Si5": 2.16, "F6": -0.85, "F7": -0.86}, "work_function_eV": {"clean": 5.01, "with_it": 5.06}, "d_band_centre_of_the_bonded_atoms_when_clean_eV": -1.77, "largest_move_of_a_slab_atom_Å": 0.13, "wavenumbers_cm-1": "155i 36 83 111 142 172 178 252 295 384 424 617 712 800 851 1208 1353 1373 2869 2954 3018", "structure_Å": "C1 0.00 0.00 2.17; H2 -0.23 -1.08 2.17; H3 -0.04 0.28 3.25; H4 1.04 0.18 1.87; Si5 -1.42 1.48 2.02; F6 -2.43 0.94 3.16; F7 -0.58 2.65 2.76; Si(s) -0.80 0.09 0.02; Ni(s) -2.25 1.80 0.00"}}, "run_times": ["a search for a fragment's poses with the learned potential PET-MAD (87 atoms): 682 s on 16 vCPUs (AMD EPYC).", "a search for a step's saddles with the learned potential PET-MAD (87 atoms): 1,316 s on 16 vCPUs (AMD EPYC).", "rev-vdW-DF2 search for a saddle and its ends in our DFT code, with the learned potential PET-MAD choosing the steps, 2 runs (87 atoms): 1,077 to 1,408 s each on 16 vCPUs (AMD EPYC, Intel Xeon).", "rev-vdW-DF2 relaxation of a slab in our DFT code (80 atoms): 40 s on 16 vCPUs (Intel Xeon).", "rev-vdW-DF2 single point on a slab in our DFT code, with a search for lower electronic states, 3 runs (80 to 87 atoms): 38 to 545 s each on 16 vCPUs (Intel Xeon).", "r²SCAN+rVV10 single point on a slab in our DFT code, with a search for lower electronic states, 2 runs (80 to 87 atoms): 291 to 477 s each on 16 vCPUs (Intel Xeon).", "optB88-vdW single point on a slab in our DFT code, with a search for lower electronic states, 2 runs (80 to 87 atoms): 35 to 76 s each on 16 vCPUs (AMD EPYC).", "RPBE single point on a slab in our DFT code, with a search for lower electronic states, 2 runs (80 to 87 atoms): 28 to 55 s each on 16 vCPUs (AMD EPYC, Intel Xeon).", "searches for saddles and their ends with a learned potential, and not DFT (87 atoms): 23 s on one shared H100.", "rev-vdW-DF2 force constants of an adsorbate by finite differences in our DFT code, 2 runs (87 atoms): 476 to 868 s each on 16 vCPUs (Intel Xeon)."]}